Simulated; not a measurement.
{"formula": "Sc2Mn2Ge2C", "space_group": "I4/mmm", "property": "Bader charges", "method": {"name": "r²SCAN, with Bader's analysis of the density", "program": "our DFT code", "known_error": "In our tests on over 100 crystals, our DFT code's and VASP's mean charges of an element differed by 0.01 e in the median, and by about 0.3 e at most, in perchlorates, where our DFT code's match a calculation with all the electrons."}, "notes": ["A Bader charge is not an oxidation state: in a salt it's usually smaller, and in an alloy it also counts how the atoms share the space.", "Our own script averages the atoms' charges, and gives any maximum of the density on a bond between two like atoms of a non-metal or metalloid to those atoms.", "Electrons between the atoms, as in an electride, count as an atom's unless the density has a maximum there.", "The remaining notes are on the crystal's structure and ground state.", "r²SCAN can give a metal moments that are too large, or that the real one lacks, and can choose the wrong order."], "caution": "The crystal's structure or ground state is in some doubt; see the notes after the results.", "structure": {"cell": {"a": 3.97, "c": 13.921}, "sites": [["Sc", "4e", 0, 0, 0.1639], ["Mn", "4c", 0, 0.5, 0], ["Ge", "4e", 0, 0, 0.3664], ["C", "2a", 0, 0, 0]], "relaxed_in": "r²SCAN", "starting_structure": "a calculated one from the Alexandria database"}, "values": {"mean_charges_e": {"Sc": 1.56, "Mn": 0.79, "Ge": -1.49, "C": -1.71}, "mean_basin_volumes_Å3": {"Sc": 11.5, "Mn": 10.8, "Ge": 26.8, "C": 11.4}}, "ground_state": {"method": "r²SCAN", "program": "our DFT code", "energy_above_hull_meV_per_atom": 0, "magnetic_order": "antiferromagnetic"}, "notes_on_the_results": {"notes": ["The remaining notes are on the crystal's structure and ground state.", "In its magnetic order, a distortion strains the crystal by up to 0.3% and shifts atoms by up to 0.04 Å, which is averaged out in the structure that is given."]}, "run_times": {"this_property": ["Our DFT code, r²SCAN single point with Bader charges (28 atoms, 245 k-points, spin-polarised): 2.0 min on 16 vCPUs (AMD EPYC)."]}}